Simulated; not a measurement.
{"formula": "Rb2Tl2S3", "space_group": "C2/m", "property": "spin–orbit splittings at the band edges", "method": {"name": "r²SCAN with spin–orbit coupling", "program": "dft", "known_error": "In our tests on 11 semiconductors with no atom heavier than tellurium, r²SCAN's split-off energies were typically 5% under the measured ones (in Carrier and Wei, arXiv:cond-mat/0403409), while its gaps are usually too narrow, and its spin splittings have had only one test against measurement (Sakano et al., arXiv:1205.3005)."}, "notes": ["The bands, and so the gap, were made self-consistent with spin–orbit coupling, with no atom moved.", "The crystal has an inversion, which with time reversal keeps every level twofold, so no band's spins are split.", "Coordinates of k are in the reciprocal axes of the conventional cell.", "The remaining notes are on the crystal's structure and ground state.", "Without spin–orbit coupling, a narrow gap in r²SCAN+rVV10 of a compound of Sb, Te, Hg or Tl can be too wide as well as too narrow."], "structure": {"cell": {"a": 15.716, "b": 4.386, "c": 7.617, "beta": 114.29}, "sites": [["Rb", "4i", 0.3926, 0, 0.1584], ["Tl", "4i", 0.1619, 0, 0.3085], ["S", "2a", 0, 0, 0], ["S", "4i", 0.2251, 0, 0.6986]], "relaxed_in": "r²SCAN+rVV10", "starting_structure": "a calculated one from the Alexandria database"}, "values": {"r²SCAN_gap_without_the_coupling_eV": 0.71, "r²SCAN_gap_with_the_coupling_eV": 0.71, "valence_top_at": "near k = (0.97, 0.22, 0)", "conduction_bottom_at": "near k = (0.29, 0, 0.1)", "valence_spin_splitting_meV": 0, "valence_spin_splitting_coefficient_α_eV_Å": 0, "conduction_spin_splitting_meV": 0, "conduction_spin_splitting_coefficient_α_eV_Å": 0}, "ground_state": {"method": "r²SCAN+rVV10", "program": "dft", "energy_above_hull_meV_per_atom": 92, "magnetic_order": "none"}, "notes_on_the_results": {"notes": ["Without the coupling, neither edge is a threefold level that lies clear of the other bands, so no split-off energy is given."]}, "run_times": {"this_property": ["r²SCAN single point, 2 runs (7 atoms): 8 s (48 k-points) and 17 s (160 k-points) on 4 vCPUs (Intel Xeon).", "r²SCAN single point with band energies (7 atoms, 96 k-points, bands at 158 k-points): 7 s on 16 vCPUs (Intel Xeon).", "r²SCAN single point with band energies, 2 runs (7 atoms, 96 k-points, bands at 52 k-points): 15 to 19 s each on 4 vCPUs (Intel Xeon).", "r²SCAN+SOC single point with band energies (7 atoms, 60 k-points, with a search for the band edges over many further k-points): 12 s on 16 vCPUs (Intel Xeon).", "Together these used 9.0 vCPU-minutes."]}}